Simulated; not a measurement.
{"title": "Diffusion of Zn through V₂N, by V vacancies", "series": ["Guests in V₂N, on the V site", "Zn in conducting nitrides, on a metal's site"], "method": "Plane-wave PAW DFT in our DFT code, in a neutral periodic cell of the ideal crystal, of fixed size, at 0 K, with no zero-point energy or spin–orbit coupling. The learned potential PET-MAD-S 1.6 proposed starting structures, and gives none of the values. r²SCAN relaxed them with quicker settings: a 2×2×2 k-mesh, a smearing of 0.2 eV, coarser grids, larger cores for a host's late metals, and plane waves that fade out around 390 eV. r²SCAN's energies are single points at those structures, on a 6×6×6 mesh (interpolated from a coarser one) with that cutoff at 510 eV and a search for lower electronic and magnetic states, and are extrapolated from a smearing of 0.1 eV to none. PBEsol, RPBE and optB86b-vdW gave single points on the coarse mesh, with spin only where r²SCAN has moments and with those structures stretched to each one's own lattice, and take r²SCAN's correction for the mesh.", "search": "The potential found 30 forms and tried 125 paths between them. r²SCAN then made 23 relaxations, screened the saddles that could matter by single points, and made 21 climbing-image elastic bands, from bent starts. No saddle's vibrations were calculated. The search allows one vacancy, within 5.0 Å of the guest, and at most one host atom on a wrong site, so it leaves out clusters of vacancies. This is diffusion through the perfect lattice, while in a real film grain boundaries are often much faster.", "definitions": "The migration barrier is the highest saddle of the lowest path found on which the guest can travel without end, over the defect's lowest form. The pair has to travel as a whole, so the vacancy must also get round the guest, or leave it and come back. A binding energy is positive where the two attract. The activation energies are the highest saddle over the lone guest on its site, with and without the cost of making the vacancy, and hold at low temperature while few guests are paired. But where a vacancy costs less than the binding energy, most guests on these sites are paired in equilibrium, so the one with equilibrium vacancies counts from the pair, and equals the migration barrier. Clusters aren't allowed for. A guest that prefers another sort of site has to pay that difference too. A removed host atom goes to a reservoir at either of two limits. Each is where the host meets that pure element (body-centred cubic V; N₂ gas) or, if that comes first, where the other element's vacancies cost nothing. Each method has its own limits, which are named as in r²SCAN. These are outer bounds, which ignore antisites, the host's other compounds and any that the guest would form. A relaxation volume is by how much the defect would swell the crystal at a fixed shape (which the bulk modulus also assumes), and directions are on the conventional cell's three axes.", "known_errors": "Against measurements, the main method's activation energies with equilibrium vacancies, taken at a pure element's chemical potential or midway between the two and not at these records' narrower limits, were 51% off on average (2.25 eV, and at worst 101% too high, for Mo in MoSi₂) for 10 cases in TiC, ZrC, NbC, NiAl, MoSi₂, TiSi₂, CoSi₂ and TiN, and 9 were too high. That misses our mark for the values. The other functionals erred alike. The cell's size and the search's limits explain a part. The rest, which wasn't tested, is probably that real samples are off stoichiometry, and diffuse by clusters of defects or along boundaries. So diffusion in a real film may be many decades faster. The barrier wasn't checked apart from the other terms. In tests, a final mesh 1.6 times as dense moved 9 barriers by 0.01 eV on average (0.4% of their size, and 0.03 eV at most), and 21 vacancies' formation energies by 0.03 eV on average (1.4% of their size, and 0.13 eV at most). Cells of twice the size moved 14 barriers by 0.09 eV on average (3.0% of their size, and 0.39 eV at most), and 12 vacancies' formation energies by 0.07 eV on average (2.3% of their size, and 0.29 eV at most). VASP in our DFT code's place moved 7 barriers by 0.01 eV on average (0.3% of their size, and 0.02 eV at most), and 4 vacancies' formation energies by 0.01 eV on average (0.3% of their size, and 0.02 eV at most). The search can miss a lower path or form. Of 53 routes that a test searched again, twice as hard and with other potentials, 4 ended with a saddle or a resting form over 0.1 eV lower, and 2 with one that much higher, by up to 23% of the barrier. Binding energies are less sure in proportion. The denser mesh moved 7 of them by 0.03 eV on average (9% of their size, and 0.06 eV at most), and the larger cells moved 10 by 0.04 eV (10%, and 0.14 eV at most).", "doubts": ["Some of these results are doubtful; see the notes after them."], "host": {"name": "V₂N", "structure": "ε-Fe₂N type, a hexagonal metal with half its octahedral holes filled", "space_group": "P-31m (162)", "r²SCAN lattice constants, Å": [4.876, 4.876, 4.515], "r²SCAN bulk modulus, GPa": 287, "supercell": "108 sites, at least 10.75 Å from their images", "formation energy, eV per atom": {"r²SCAN": -1.1, "PBEsol": -1.12, "RPBE": -0.85, "optB86b-vdW": -1.1}, "r²SCAN mean Bader charges, e": {"V": 0.89, "N": -1.79}, "r²SCAN chemical potentials, in eV from the pure elements'": {"V-rich": {"V": 0.0, "N": -3.29}, "N-rich": {"V": -1.64, "N": 0.0}}}, "values": {"migration barrier, eV": {"r²SCAN": 2.64, "PBEsol": 2.77, "RPBE": 2.53, "optB86b-vdW": 2.64}, "vacancy's formation energy, eV": {"against pure V": {"r²SCAN": 2.77, "PBEsol": 3.0, "RPBE": 2.48, "optB86b-vdW": 2.88}, "V-rich": {"r²SCAN": 2.77, "PBEsol": 3.0, "RPBE": 2.48, "optB86b-vdW": 2.88}, "N-rich": {"r²SCAN": 1.13, "PBEsol": 1.31, "RPBE": 1.21, "optB86b-vdW": 1.23}}, "activation energy with equilibrium vacancies, eV": {"V-rich": {"r²SCAN": 5.22, "PBEsol": 5.57, "RPBE": 4.85, "optB86b-vdW": 5.32}, "N-rich": {"r²SCAN": 3.58, "PBEsol": 3.89, "RPBE": 3.57, "optB86b-vdW": 3.67}}, "binding energy of the lowest pair, eV": {"r²SCAN": 0.19, "PBEsol": 0.19, "RPBE": 0.17, "optB86b-vdW": 0.2}, "activation energy at a fixed concentration of vacancies, eV": {"r²SCAN": 2.45, "PBEsol": 2.57, "RPBE": 2.36, "optB86b-vdW": 2.44}, "r²SCAN binding energy of a pair 4.51 Å apart, partly with the quicker settings, eV": -0.01, "the path's highest hop that moves the guest": {"in which": "the guest moves 2.56 Å", "its top over the lowest pair, eV": {"r²SCAN": 0.57, "PBEsol": 0.59, "RPBE": 0.49, "optB86b-vdW": 0.53}}, "directions": "That barrier is for travel within the (0 0 1) plane or any equivalent. A vacancy that goes further than 5.0 Å from the guest wasn't tried, and might open more directions at that barrier.", "migration barrier in all three dimensions (an upper bound), eV": {"r²SCAN": 2.81, "PBEsol": 2.93, "RPBE": 2.7, "optB86b-vdW": 2.79}, "agreement": "r²SCAN, PBEsol, RPBE and optB86b-vdW put the migration barrier from 2.53 to 2.77 eV, a spread of 9% of r²SCAN's value."}, "rates": {"about": "Each is log₁₀ of a rate in s⁻¹, as ν exp(−E/kT) with that functional's energy. ν is 5.8 THz, the frequency in a sine-shaped well of the limiting hop's r²SCAN height, length and mass. That leaves out the entropy and the number of equivalent hops, which can add two or more decades, and an error of 0.1 eV is 0.75 decades at 400 °C.", "one pair's passages over the highest saddle": {"100 °C": {"r²SCAN": -22.9, "PBEsol": -24.6, "RPBE": -21.5, "optB86b-vdW": -22.9}, "400 °C": {"r²SCAN": -7.0, "PBEsol": -7.9, "RPBE": -6.2, "optB86b-vdW": -7.0}, "800 °C": {"r²SCAN": 0.4, "PBEsol": -0.2, "RPBE": 0.9, "optB86b-vdW": 0.4}}}, "the lowest form, in r²SCAN": {"form": "The guest is on a site of V, 0.19 Å from its centre. Empty site: V (2.5 Å from the guest).", "guest's nearest atoms' distances, Å": {"N": [2.07, 2.12, 2.12], "V": [2.68, 2.68]}, "guest's Bader charge, e": 0.45, "guest's Bader volume, Å³": 12.6, "guest's moment, μB": 0.0, "relaxation volume, Å³": -1.3, "atoms around the guest (x y z from it, Å)": "N -0.89 1.55 1.04; N 1.62 0.07 -1.37; N -0.86 -1.37 -1.38; V -1.68 0.05 2.08; V 0.80 1.49 2.08; V -0.04 -2.72 -0.17; V 2.38 -1.32 -0.17; V -2.44 -1.31 -0.17; V 2.36 1.46 -0.17; V -2.49 1.48 -0.13; V -0.04 2.90 -0.13; V 0.76 -1.32 -2.48; V -1.67 0.03 -2.48; V 0.81 1.46 -2.48; N 1.57 -2.72 0.94"}, "the highest saddle, in r²SCAN": {"on a hop in which": "an atom of V moves 2.75 Å", "that atom's nearest atoms' distances, Å": {"N": [1.9, 2.06, 2.41], "V": [2.33, 2.39]}, "guest's nearest atoms' distances, Å": {"N": [2.09, 2.14, 2.17], "V": [2.66, 2.68, 2.7]}, "guest's Bader charge, e": 0.31, "guest's Bader volume, Å³": 12.3, "guest's moment, μB": 0.0, "relaxation volume, Å³": 1.8, "atoms around the guest (x y z from it, Å)": "N -0.96 1.56 1.00; N -0.92 -1.35 -1.39; N 1.60 0.08 -1.47; V 0.71 1.51 2.07; V -1.71 0.06 2.06; V -0.10 -2.69 -0.18; V 1.93 -0.82 1.77; V 2.35 1.41 -0.16; V 2.31 -1.43 -0.45; V -2.52 -1.31 -0.22; V -0.07 2.90 -0.17; V 0.70 -1.32 -2.53; V -2.55 1.49 -0.18; V 0.77 1.47 -2.51; V -1.73 0.04 -2.51; N 1.56 -2.66 0.93"}, "path": {"about": "Energies here are r²SCAN's with the quicker settings, over form A, which is the lowest with the final ones. These hops can be repeated without end, and each round advances the guest by 2.44 Å along [1 1 0] on average.", "forms": {"A": {"energy, eV": 0.0, "form": "The guest is on a site of V, 0.19 Å from its centre. Empty site: V (2.5 Å from the guest)."}, "B": {"energy, eV": 0.23, "form": "The guest is on a site of V, 0.15 Å from its centre. Empty site: V (3.8 Å from the guest)."}, "C": {"energy, eV": 0.11, "form": "The guest is on a site of V, 0.19 Å from its centre. Empty site: V (2.7 Å from the guest)."}, "D": {"energy, eV": 0.07, "form": "The guest is on a site of V, 0.21 Å from its centre. Empty site: V (2.7 Å from the guest)."}}, "hops": [{"from": "A", "to": "B", "in which": "an atom of V moves 2.75 Å", "top, eV": 2.68}, {"from": "B", "to": "C", "in which": "an atom of V moves 2.64 Å", "top, eV": 2.55}, {"from": "C", "to": "D", "in which": "the guest moves 2.56 Å", "top, eV": 0.6}, {"from": "D", "to": "A", "in which": "an atom of V moves 2.75 Å", "top, eV": 2.47}]}, "notes_on_the_results": {"doubts": ["The final run for another saddle fell 0.11 eV into another electronic or magnetic state, and the atoms weren't relaxed again."]}, "run_times": ["r²SCAN relaxation of the perfect supercell, in our DFT code (108 atoms): 55 s on 16 vCPUs (AMD EPYC).", "r²SCAN single points at the full cutoff, on the fine mesh with a search for lower electronic states, and on the coarse mesh, in our DFT code, 2 runs (107 to 108 atoms): 657 to 684 s each on 16 vCPUs (AMD EPYC).", "single points in PBEsol, RPBE, optB86b-vdW, in our DFT code, 2 runs (107 to 108 atoms): 103 to 105 s each on 8 vCPUs (AMD EPYC).", "relaxations of a reference crystal or molecule in each functional, in our DFT code, 8 runs (1 to 9 atoms): 7 to 49 s each on 8 vCPUs (AMD EPYC).", "a search for forms and paths with the learned potential PET-MAD-S 1.6, which only proposes structures (107 atoms): 999 s on 8 vCPUs (AMD EPYC).", "a stretch of the search for the lowest path, which is many r²SCAN relaxations and elastic bands, in our DFT code (107 atoms): 443 s on one H100.", "r²SCAN single points at the full cutoff, on the fine mesh with a search for lower electronic states, and on the coarse mesh, in our DFT code, 10 runs (107 to 108 atoms): 34 to 57 s each on one H100.", "single points in PBEsol, RPBE, optB86b-vdW, in our DFT code, 2 runs (107 to 108 atoms): 12 to 146 s each on one H100.", "a search for single sites' forms with the learned potential PET-MAD-S 1.6, which only proposes structures, 2 runs (107 to 108 atoms): 72 to 533 s each on 4 vCPUs (AMD EPYC).", "r²SCAN relaxations of one site, in our DFT code, 2 runs (107 to 108 atoms): 154 to 436 s each on 8 vCPUs (AMD EPYC, Intel Xeon Platinum 8488C)."]}